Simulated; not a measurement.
{"formula": "Sr2AlSiP", "space_group": "P2_1/m", "property": "refractive index and optical absorption", "method": {"name": "r²SCAN+rVV10 by independent particles, moved to HSE06's gap, without excitons, local fields, phonons or spin–orbit coupling", "program": "dft", "known_error": "In our tests on 54 crystals with direct gaps over 1.2 eV, it missed the refractive index measured below the gap by 3% on average, while Abbe numbers were about a quarter too high, and absorption near the edge was often only half the measured."}, "caution": "Some of these results are doubtful; see the notes after them.", "structure": {"cell": {"a": 7.519, "b": 4.224, "c": 9.289, "beta": 107.19}, "sites": [["Sr", "2e", 0.1755, 0.25, 0.401], ["Sr", "2e", 0.2292, 0.25, 0.9617], ["Al", "2e", 0.507, 0.25, 0.7311], ["Si", "2e", 0.6772, 0.25, 0.3025], ["P", "2e", 0.8231, 0.25, 0.8237]], "relaxed_in": "r²SCAN+rVV10", "starting_structure": "a calculated one from the Alexandria database"}, "values": {"refractive_index_at_long_wavelengths": 3.35, "electronic_permittivity": 11.2, "refractive_index_at_589_nm": 3.39, "refractive_index_at_589_nm_by_polarisation": {"along b": 3.02, "nearly perpendicular to the ab plane": 3.38, "at 6° from a": 3.81}, "birefringence_at_long_wavelengths": 0.585, "birefringence_at_589_nm": 0.783, "abbe_number": null, "onset_of_direct_absorption_at_1_per_μm_eV": 1.27, "onset_above_band_gap_eV": 0.54, "onset_of_direct_absorption_at_10_per_μm_eV": 1.41, "direct_absorption_at_589_nm_per_μm": 26, "efficiency_of_an_ideal_solar_cell_0.5_μm_thick_by_direct_absorption_percent": 14.9}, "ground_state": {"method": "r²SCAN+rVV10", "program": "dft", "energy_above_hull_meV_per_atom": 78, "magnetic_order": "none"}, "notes_on_the_results": {"notes": ["Every transition is moved up by 0.32 eV, which makes the least direct gap 1.19 eV, as in HSE06. The band gap in HSE06 is 0.73 eV, and without phonons nothing is absorbed between the two.", "The transition across r²SCAN+rVV10's least direct gap, at Γ, is forbidden or nearly so: its Kane energy 2|p|²/m is under 0.01 eV. The first transition at that point whose mean Kane energy is 1 eV or more lies 0.74 eV higher.", "Some polarisation reaches 1 per μm at 1.27 eV, and at 1.38 eV all of them do, a spread of 0.11 eV. The first polarisation lies at 50° from c and the last at 31° from a, 89° apart.", "Up to 8 eV, the mean ε₂, smoothed by 0.1 eV, has peaks of 11 at 1.7 eV, 14 at 2.8 eV and 8.5 at 5.0 eV.", "Light of 589 nm lies above the direct gap, so the index there is the real part of a complex one, which we haven't tested and which can change fast with the wavelength. The mean index rises by 0.2605 from 656 to 486 nm, for an Abbe number of 9.2, which doesn't count, since the crystal absorbs at or near those wavelengths.", "Sunlight (AM1.5G) offers 59.0 mA/cm² above the band gap of 0.73 eV, of which a film 500 nm thick on a mirror, with no reflection at its front, absorbs 36.9 by direct transitions. With only the radiative loss of a perfect absorber with that gap, a film's efficiency would be 14.9%. With so indirect a gap a real film also absorbs with a phonon's help, as silicon does, and could be far more efficient.", "The onsets share the error of HSE06's gap. In our tests on 27 semiconductors to which it gave under 1 eV, HSE06 missed the measured gap by 0.2 eV on average.", "The remaining notes are on the crystal's structure and ground state.", "In r²SCAN+rVV10, a gap as narrow as this crystal's is often half the real one, or less."]}, "run_times": {"this_property": ["HSE06 single point with band energies (10 atoms, 48 k-points, bands at 7 k-points): 17 s on 16 vCPUs (AMD EPYC).", "r²SCAN+rVV10 single point with independent-particle optics (10 atoms, 120 k-points, 60-point k-mesh for the optics, 103 bands, k·p interpolation between the k-points): 55 s on 4 vCPUs (AMD EPYC).", "r²SCAN+rVV10 single point with independent-particle optics (10 atoms, 120 k-points, 1 k-point for the optics, 36 empty bands): 30 s on 4 vCPUs (AMD EPYC).", "Together these used 10 vCPU-minutes."]}}